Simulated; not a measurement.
{"formula": "Cs2Sr(SeO3)2", "space_group": "R-3m", "property": "spin–orbit splittings at the band edges", "method": {"name": "r²SCAN with spin–orbit coupling", "program": "dft", "known_error": "In our tests on 11 semiconductors with no atom heavier than tellurium, r²SCAN's split-off energies were typically 5% under the measured ones (in Carrier and Wei, arXiv:cond-mat/0403409), while its gaps are usually too narrow, and its spin splittings have had only one test against measurement (Sakano et al., arXiv:1205.3005)."}, "notes": ["The bands, and so the gap, were made self-consistent with spin–orbit coupling, with no atom moved.", "The crystal has an inversion, which with time reversal keeps every level twofold, so no band's spins are split.", "Coordinates of k are in the reciprocal axes of the conventional cell.", "The remaining notes are on the crystal's structure and ground state.", "The gap in r²SCAN is typically 20 to 30% too narrow, by our tests."], "structure": {"cell": {"a": 6.07, "c": 21.164}, "sites": [["Cs", "6c", 0, 0, 0.1994], ["Sr", "3a", 0, 0, 0], ["Se", "6c", 0, 0, 0.3764], ["O", "18h", 0.1474, 0.8526, 0.5908]], "relaxed_in": "r²SCAN", "starting_structure": "a calculated one, made by putting other elements into a structure from the Materials Project or the Crystallography Open Database and relaxing it with the learned potential PET-OMat"}, "values": {"r²SCAN_gap_without_the_coupling_eV": 4.81, "r²SCAN_gap_with_the_coupling_eV": 4.81, "valence_top_at": "zone-boundary point k = (0, 0, 1.5)", "conduction_bottom_at": "near k = (0.28, 0.28, 0)", "valence_spin_splitting_meV": 0, "valence_spin_splitting_coefficient_α_eV_Å": 0, "conduction_spin_splitting_meV": 0, "conduction_spin_splitting_coefficient_α_eV_Å": 0}, "ground_state": {"method": "r²SCAN", "program": "dft", "energy_above_hull_meV_per_atom": 2, "magnetic_order": "none"}, "notes_on_the_results": {"notes": ["Without the coupling, neither edge is a threefold level that lies clear of the other bands, so no split-off energy is given."]}, "run_times": {"this_property": ["r²SCAN+SOC single point with band energies (11 atoms, 50 k-points, with a search for the band edges over many further k-points): 7 s on 16 vCPUs (AMD EPYC)."]}}